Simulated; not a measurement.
{"material": "amorphous Hf₇₁Si₂₉ oxide", "family": "amorphous high-κ oxides", "design": {"base": "Hf", "second": "Si", "second_percent": 29, "third": null, "third_percent": 0, "fourth": null, "fourth_percent": 0, "nitrogen": 0}, "nominal_atomic_percent": {"Hf": 23.67, "O": 66.67, "Si": 9.67}, "method": "One cell of this glass, which learned potentials quenched from the melt and DFT then relaxed. One cell's values scatter about the glass's. Springs kept the hot anions from pairing. So fast a quench leaves more disorder than a real glass has, and the composition may really crystallise or unmix. VASP then calculated the cells in r²SCAN+rVV10 at one k-point, without spin. A cell counts as relaxed if no force is over 0.15 eV/Å. A learned potential proposes how the ions follow a strain or a field, and directions in which it slides are pinned. That can leave one cell's modulus a fifth too high. The moduli are Voigt's averages, an upper bound. Neighbours are counted within 1.32 times the cation's usual distance to its three nearest anions, and their means are over the cations. The mean bond length averages each kind of bond's median. The formation energy is from the elements' crystals and molecules, whose runs had their own cutoff and k-meshes, with no correction. The electrons' responses are plain r²SCAN's. The spectrum is of independent electrons on a finer mesh, with the empty bands raised by HSE06's shift. Tauc's line is fitted where α is 30,000 to 200,000 per cm, and no gap is given where it ends well below the cells' lowest transitions. The index is at 633 nm, from ε∞ in a finite field, with that spectrum's dispersion.", "check_against_measurements": {"summary": "Against measurements on dense films and bulk glasses of oxides and oxynitrides, this method's mean error, and its root-mean-square error in a change, were: density 1% low and 5% (45 cases); Young's modulus 18% low and 21% (29 cases); index 1% high and 3% (34 cases); dielectric constant κ 3% low and 37% (76 cases); Tauc gap 13% low and 23% (31 cases, and 1 with no value). Over amorphous materials of all sorts, they were 1% high and 2% for 50 bond lengths, and 1% high and 13% for 53 coordination numbers. No formation energy or thermal conductivity was compared.", "properties": {"density": {"bar": "met", "least_change_taken_as_resolved": "12%"}, "Young's modulus": {"bar": "missed, with an error in a change of 21% (23% among films), against a bar of 11% and 64% for predicting no change", "least_change_taken_as_resolved": "26%"}, "refractive index": {"bar": "missed, with an error in a change of 4.1% among films, against a bar of 3.5% and 19% for predicting no change", "least_change_taken_as_resolved": "7%"}, "dielectric constant κ": {"bar": "missed, with an error in a change of 37% (45% among films), against a bar of 15% and 90% for predicting no change", "least_change_taken_as_resolved": "57%"}, "Tauc gap": {"bar": "missed, with an error in a change of 23%, against a bar of 9% and 39% for predicting no change", "least_change_taken_as_resolved": "26%"}, "mean bond length": {"bar": "missed, with an error in a change of 2.7% among films, against a bar of 2% and 22% for predicting no change", "least_change_taken_as_resolved": "4%"}, "mean coordination number": {"bar": "missed, with an error in a change of 13% (15% among films), against a bar of 10% and 69% for predicting no change", "least_change_taken_as_resolved": "17%"}}}, "atoms_in_the_cell": {"Hf": 24, "O": 66, "Si": 9}, "density_g_per_cm3": 7.879, "youngs_modulus_gpa": 122.321, "mean_coordination": 5.818, "mean_bond_length_angstrom": 2.019, "formation_energy_ev_per_atom": -3.504, "static_dielectric_constant": 15.677, "refractive_index": 1.984, "tauc_gap_ev": 5.639, "bulk_modulus_gpa": 107.8, "shear_modulus_gpa": 46.656, "electronic_dielectric_constant": 3.837, "hse06_gap_between_levels_at_gamma_ev": 5.526, "failures": [], "structure_from_the_learned_potential": {"cubic_cell_side_angstrom": 10.606, "positions_angstrom": {"Hf": [[6.014, 10.306, 8.231], [0.922, 9.373, 10.039], [6.816, 2.817, 9.047], [10.257, 0.968, 2.29], [7.159, 7.585, 7.323], [2.278, 0.435, 6.843], [2.531, 5.898, 4.113], [4.144, 5.153, 7.49], [2.408, 2.661, 3.763], [1.14, 3.977, 6.315], [4.173, 8.349, 6.35], [2.851, 0.549, 1.427], [8.453, 4.003, 2.224], [1.466, 9.227, 4.093], [8.327, 9.707, 4.435], [9.966, 9.753, 7.316], [6.774, 0.711, 1.246], [9.292, 6.447, 5.099], [8.334, 8.887, 10.464], [4.893, 0.169, 3.852], [3.777, 8.181, 9.486], [0.921, 6.466, 8.317], [0.895, 6.795, 1.407], [0.791, 3.559, 0.491]], "O": [[3.972, 9.933, 7.695], [7.457, 2.89, 5.417], [1.791, 7.418, 10.144], [10.073, 5.443, 9.417], [7.4, 4.682, 8.938], [7.75, 7.748, 3.908], [5.575, 8.281, 8.586], [10.379, 8.118, 8.45], [2.867, 7.685, 4.923], [8.928, 5.135, 3.74], [6.018, 6.022, 2.834], [1.253, 4.355, 4.224], [1.471, 9.88, 8.242], [8.661, 10.59, 1.357], [5.138, 1.324, 9.331], [4.274, 3.723, 9.306], [0.328, 5.987, 6.338], [7.979, 7.127, 9.355], [8.993, 8.449, 5.951], [7.942, 9.391, 8.123], [1.975, 4.713, 8.046], [1.401, 2.495, 2.045], [5.088, 1.65, 5.19], [6.13, 9.156, 6.164], [2.94, 9.811, 10.408], [2.921, 1.916, 7.996], [8.611, 2.156, 8.757], [4.938, 0.025, 1.688], [4.915, 4.594, 1.008], [8.837, 0.601, 5.739], [0.12, 1.111, 7.407], [5.478, 3.643, 7.045], [6.925, 2.449, 0.375], [2.339, 4.902, 0.339], [9.824, 10.548, 9.435], [0.852, 9.705, 5.875], [4.585, 7.902, 0.676], [8.029, 6.048, 6.461], [3.086, 4.972, 5.832], [1.535, 0.593, 3.406], [10.042, 9.778, 3.495], [7.28, 8.085, 1.372], [9.94, 3.211, 6.068], [3.875, 1.649, 2.945], [6.877, 0.14, 3.456], [2.885, 7.349, 7.692], [1.988, 2.196, 5.636], [5.22, 8.348, 3.181], [3.005, 6.718, 2.267], [9.626, 2.667, 1.206], [0.761, 7.26, 3.434], [10.189, 8.184, 0.674], [3.903, 4.366, 3.402], [6.783, 10.209, 10.183], [2.958, 2.068, 0.099], [6.594, 1.414, 7.323], [6.534, 3.514, 2.781], [5.299, 6.613, 6.658], [8.166, 5.264, 0.73], [0.033, 5.112, 1.576], [2.903, 9.242, 2.494], [3.396, 10.088, 5.163], [0.509, 2.478, 9.509], [0.882, 0.119, 0.923], [9.269, 2.175, 3.688], [4.215, 6.079, 9.436]], "Si": [[5.333, 4.557, 2.566], [3.964, 8.057, 2.113], [3.875, 4.881, 10.46], [6.65, 7.505, 2.732], [3.745, 2.133, 9.319], [10.06, 1.514, 8.836], [8.93, 2.22, 5.295], [6.099, 2.435, 6.139], [8.447, 5.593, 9.778]]}}, "structure_relaxed_by_dft": {"cubic_cell_side_angstrom": 10.563, "positions_angstrom": {"Hf": [[6.005, 10.285, 8.22], [0.926, 9.349, 10.019], [6.767, 2.827, 8.999], [10.211, 0.932, 2.324], [7.17, 7.543, 7.263], [2.277, 0.422, 6.804], [2.498, 5.861, 4.11], [4.117, 5.185, 7.465], [2.427, 2.649, 3.789], [1.129, 3.929, 6.34], [4.208, 8.328, 6.305], [2.824, 0.569, 1.431], [8.461, 3.958, 2.184], [1.448, 9.158, 4.078], [8.219, 9.651, 4.48], [9.929, 9.704, 7.295], [6.746, 0.724, 1.251], [9.273, 6.406, 5.055], [8.319, 8.87, 10.425], [4.871, 0.16, 3.829], [3.758, 8.169, 9.434], [0.926, 6.464, 8.27], [0.906, 6.711, 1.371], [0.844, 3.486, 0.493]], "O": [[3.98, 9.93, 7.636], [7.387, 2.877, 5.377], [1.812, 7.4, 10.086], [10.041, 5.468, 9.378], [7.392, 4.668, 8.878], [7.74, 7.687, 3.895], [5.533, 8.26, 8.456], [10.324, 8.101, 8.46], [2.876, 7.637, 4.905], [8.891, 5.092, 3.713], [5.997, 5.978, 2.846], [1.235, 4.302, 4.242], [1.504, 9.814, 8.221], [8.621, 10.53, 1.347], [5.095, 1.337, 9.345], [4.249, 3.736, 9.277], [0.355, 5.964, 6.309], [7.933, 7.117, 9.299], [8.934, 8.381, 5.97], [7.909, 9.382, 8.097], [1.976, 4.715, 8.056], [1.427, 2.453, 2.08], [4.981, 1.689, 5.154], [6.158, 9.148, 6.034], [2.942, 9.802, 10.376], [2.904, 1.93, 7.944], [8.526, 2.085, 8.658], [4.919, 0.014, 1.678], [4.895, 4.56, 1.022], [8.778, 0.605, 5.739], [0.148, 1.088, 7.368], [5.432, 3.667, 7.017], [6.943, 2.463, 0.366], [2.323, 4.927, 0.363], [9.804, 10.523, 9.405], [0.853, 9.619, 5.865], [4.585, 7.89, 0.658], [8.028, 5.984, 6.434], [3.054, 4.928, 5.827], [1.52, 0.558, 3.417], [9.955, 9.721, 3.533], [7.268, 8.033, 1.362], [9.866, 3.204, 6.086], [3.872, 1.643, 2.906], [6.852, 0.171, 3.44], [2.913, 7.3, 7.633], [1.951, 2.162, 5.632], [5.213, 8.315, 3.172], [3.003, 6.689, 2.262], [9.63, 2.605, 1.178], [0.747, 7.178, 3.422], [10.17, 8.134, 0.674], [3.897, 4.335, 3.417], [6.736, 10.155, 10.16], [2.853, 2.114, 0.079], [6.488, 1.421, 7.275], [6.529, 3.458, 2.767], [5.32, 6.586, 6.588], [8.133, 5.257, 0.726], [0.039, 5.025, 1.573], [2.879, 9.206, 2.475], [3.373, 10.033, 5.128], [0.455, 2.574, 9.382], [0.868, 0.151, 0.922], [9.23, 2.179, 3.677], [4.224, 6.09, 9.417]], "Si": [[5.33, 4.51, 2.578], [3.956, 8.031, 2.096], [3.865, 4.894, 10.438], [6.637, 7.452, 2.717], [3.704, 2.153, 9.28], [10.005, 1.526, 8.772], [8.866, 2.223, 5.284], [6.016, 2.457, 6.095], [8.416, 5.591, 9.732]]}}, "run_times": ["melt and quench on the learned potential PET-MAD-S 1.6 (with VASP's single points, to correct its pressure), 3 runs (102 atoms): 4,100 to 6,893 s each on 4 vCPUs (AMD EPYC, Intel Xeon).", "r²SCAN+rVV10 relaxation in VASP, 6 runs (99 to 102 atoms): 292 to 1,694 s each on 16 vCPUs (AMD EPYC, Intel Xeon).", "r²SCAN response to a field in VASP, 4 runs (99 to 102 atoms): 719 to 2,144 s each on 16 vCPUs (AMD EPYC, Intel Xeon).", "r²SCAN+rVV10 force constants in VASP, 4 runs (99 to 102 atoms): 513 to 877 s each on 16 vCPUs (AMD EPYC, Intel Xeon).", "r²SCAN+rVV10 elastic constants in VASP, 6 runs (99 to 102 atoms): 1,227 to 1,887 s each on 16 vCPUs (AMD EPYC).", "HSE06 levels in VASP, 4 runs (99 to 102 atoms): 152 to 370 s each on 16 vCPUs (AMD EPYC, Intel Xeon).", "r²SCAN optical spectrum in VASP, 4 runs (99 to 102 atoms): 516 to 680 s each on 16 vCPUs (AMD EPYC, Intel Xeon).", "melt and quench on the learned potential PET-MAD-S 1.6, 3 runs (99 to 102 atoms): 7,546 to 7,754 s each on 4 vCPUs (AMD EPYC).", "r²SCAN response to a field in VASP (again, by damped steps, as the Born charges had missed their sum rule) (102 atoms): 1,377 s on 16 vCPUs (Intel Xeon)."]}